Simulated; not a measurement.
{"formula": "NbS2Br2", "space_group": "C2/m", "property": "Raman spectrum", "method": {"name": "harmonic modes at Γ, from force constants by displacements in r²SCAN+rVV10, and Born charges and Raman tensors by perturbation theory in r²SCAN, with Placzek's formula for a powder's areas at 532 nm and 300 K, off resonance", "program": "The DFT code, with our own scripts for the modes, their symmetries and their areas", "known_error": "In our tests on 40 insulators, half of 110 measured Raman lines were met within 1.4%, and nine in ten within 7%; the line of largest area was the one that is measured strongest in 8 of 10 crystals (whose spectra we took from memory), and no efficiency was set against a measured one."}, "notes": ["Strongest means of largest area. Widths aren't calculated, and a narrow line may stand taller.", "Only a few kinds of bond are examined in naming a mode's motion, so it may also stretch others.", "The remaining notes are on the crystal's structure and ground state.", "The gap in r²SCAN+rVV10 is typically 20 to 30% too narrow, by our tests."], "caution": "Some of these results are doubtful; see the notes after them.", "structure": {"cell": {"a": 6.593, "b": 11.357, "c": 6.918, "beta": 110.16}, "sites": [["Nb", "4g", 0, 0.1256, 0], ["S", "4i", 0.1419, 0, 0.3131], ["S", "4i", 0.3261, 0, 0.1338], ["Br", "8j", 0.2302, 0.2036, 0.7635]], "relaxed_in": "r²SCAN+rVV10", "starting_structure": "a calculated one from the Materials Project"}, "values": {"lines_allowed_by_symmetry": 15, "strongest_line_cm-1": 595, "strongest_line_percent_of_area": 37, "strongest_line_efficiency_1e-9_per_cm_per_sr": 1000, "total_efficiency_1e-9_per_cm_per_sr": 2800, "lines": [{"frequency_cm-1": 69, "symmetry": "Ag", "area_percent_of_strongest": 8, "kinetic_energy_and_motion": "Br 77%, S 23%"}, {"frequency_cm-1": 91, "symmetry": "Bg", "area_percent_of_strongest": "<1", "kinetic_energy_and_motion": "Br 94%"}, {"frequency_cm-1": 122, "symmetry": "Ag", "area_percent_of_strongest": 8, "kinetic_energy_and_motion": "S 65%, Br 35%"}, {"frequency_cm-1": 136, "symmetry": "Bg", "area_percent_of_strongest": 7, "kinetic_energy_and_motion": "Nb 47%, S 32%, Br 21%"}, {"frequency_cm-1": 144, "symmetry": "Ag", "area_percent_of_strongest": 8, "kinetic_energy_and_motion": "Br 98%"}, {"frequency_cm-1": 151, "symmetry": "Bg", "area_percent_of_strongest": 4, "kinetic_energy_and_motion": "Br 69%, S 20%"}, {"frequency_cm-1": 158, "symmetry": "Bg", "area_percent_of_strongest": 4, "kinetic_energy_and_motion": "S 37%, Br 32%, Nb 31%"}, {"frequency_cm-1": 167, "symmetry": "Ag", "area_percent_of_strongest": 19, "kinetic_energy_and_motion": "Br 84%"}, {"frequency_cm-1": 172, "symmetry": "Bg", "area_percent_of_strongest": "<1", "kinetic_energy_and_motion": "Br 81%"}, {"frequency_cm-1": 247, "symmetry": "Ag", "area_percent_of_strongest": 23, "kinetic_energy_and_motion": "Nb 47%, S 47%"}, {"frequency_cm-1": 304, "symmetry": "Ag", "area_percent_of_strongest": 23, "kinetic_energy_and_motion": "S 99%; turns S₂ groups"}, {"frequency_cm-1": 305, "symmetry": "Bg", "area_percent_of_strongest": 9, "kinetic_energy_and_motion": "S 50%, Nb 48%; stretches Nb–S"}, {"frequency_cm-1": 329, "symmetry": "Bg", "area_percent_of_strongest": 17, "kinetic_energy_and_motion": "Nb 56%, S 44%; stretches Nb–S"}, {"frequency_cm-1": 332, "symmetry": "Ag", "area_percent_of_strongest": 41, "kinetic_energy_and_motion": "S 52%, Nb 48%; stretches Nb–S"}, {"frequency_cm-1": 595, "symmetry": "Ag", "area_percent_of_strongest": 100, "kinetic_energy_and_motion": "S 99%; stretches S–S"}], "optical_modes_by_where_symmetry_allows_them": {"Raman": "8Ag + 7Bg", "infrared": "5Au + 7Bu"}, "mean_electronic_permittivity": 5.45}, "ground_state": {"method": "r²SCAN+rVV10", "program": "dft", "energy_above_hull_meV_per_atom": 0, "magnetic_order": "none"}, "notes_on_the_results": {"notes": ["In the vibration at 595 cm⁻¹, with the largest move of an atom taken as 0.1 Å, the first-order changes of length include +0.20 Å for S–S (2.01 Å long) and +0.05 Å for Nb–S (2.48 to 2.49 Å long).", "For the three strongest lines, the sites with at least 15% of the kinetic energy are: S2 (51%) and S1 (48%) in the Ag line at 595 cm⁻¹; Nb (48%), S2 (30%) and S1 (22%) in the Ag line at 332 cm⁻¹; S1 (52%) and S2 (47%) in the Ag line at 304 cm⁻¹. An element's sites are numbered in the structure's order.", "With a least direct gap of only 1.63 eV in r²SCAN+rVV10, the Raman strengths are rough, and in our test a gap of 1.2 eV gave ZnO the wrong strongest line. They grow fast as a gap narrows, so any error in the gap shows in them, and a laser of 2.33 eV that is near the real gap, or above it, gives other strengths, by resonance.", "A separate calculation of its harmonic spectrum, by frozen waves, found no imaginary mode at its own wavevectors."]}, "run_times": {"this_property": ["r²SCAN+rVV10 finite-difference Γ-point phonons with their ground state (10 atoms, 63 k-points): 59 s on 16 vCPUs (Intel Xeon).", "r²SCAN DFPT permittivity and Born charges with their ground state (10 atoms, 63 k-points, further k-points of its own for the field's response): 18 s on 16 vCPUs (AMD EPYC).", "r²SCAN DFPT Raman tensors and χ⁽²⁾ with their ground state (10 atoms, 4×4×4 k-mesh, further k-points of its own for the field's response): 26 s on 16 vCPUs (AMD EPYC).", "Together these used 27 vCPU-minutes."]}}